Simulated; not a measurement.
{"formula": "C24H24MnN6O4", "space_group": "P-1", "property": "magnetic ordering temperature, exchange couplings and magnons", "method": {"name": "r²SCAN+rVV10 fit to collinear orders' energies, with a classical Monte Carlo", "program": "The DFT code and UppASD 6.0.2", "known_error": "On insulators in our tests, it came within a quarter of the measured ordering temperature for 8 of 17, and was mostly too high."}, "notes": ["These values belong to the calculated collinear order, which may well not be the real one, and another order would have others.", "The couplings are from the energies of collinear orders, with the relaxed crystal held. 12 runs were made, in cells of up to 118 atoms. The k-meshes have 10 to 12 points.", "The Curie–Weiss temperature is much rougher than an ordering temperature, and can have the wrong sign where couplings compete.", "A coupling's neighbours are the number of such pairs that an atom of its first site has, on average.", "With the same couplings, quantum spins S would have mean-field and Curie–Weiss temperatures (S + 1)/S times as large as these classical ones.", "For Cr, Mn, Fe and Ni, r²SCAN's couplings are about 1.2 to 2.2 times too strong (judging by Alaei et al., arXiv:2504.15764). Classical spins order too low, which partly hides that in the temperature.", "The remaining notes are on the crystal's structure and ground state.", "Without a U, the gap in r²SCAN+rVV10 of a compound with moments on an open d shell can be several times too narrow.", "r²SCAN+rVV10 can choose the wrong magnetic order, or give one to a crystal that really has none."], "caution": "Some of these results are doubtful; see the notes after them.", "values": {"neel_temperature_K": null, "mean_field_temperature_K": null, "curie_weiss_temperature_K": -24, "model_keeps_the_order": null, "magnon_bandwidth_meV": null, "mean_spins_with_what_they_induce_μB": {"Mn": 5.0}, "chief_couplings": [{"pair": "Mn–Mn", "distance_Å": 5.02, "neighbours": 2, "spins": "opposed", "J_meV": -2.9}, {"pair": "Mn–Mn", "distance_Å": 9.3, "neighbours": 2, "spins": "parallel", "J_meV": -0.2}]}, "structure": {"cell": {"a": 5.023, "b": 9.299, "c": 11.549, "alpha": 93.69, "beta": 93.23, "gamma": 104.06}, "sites": [["N", "2i", 0.1133, 0.0847, 0.8282], ["N", "2i", 0.1126, 0.197, 0.6688], ["N", "2i", 0.3138, 0.1232, 0.6601], ["H", "2i", -0.0664, 0.2035, 0.5036], ["H", "2i", 0.0197, 0.4335, 0.3357], ["H", "2i", 0.1142, 0.6637, 0.3909], ["H", "2i", 0.1715, 0.7814, 0.2047], ["H", "2i", 0.1441, 0.5927, 0.0986], ["H", "2i", 0.2137, 0.3432, 0.1341], ["H", "2i", 0.1954, 0.4985, 0.7612], ["H", "2i", 0.2812, 0.6864, 0.7333], ["H", "2i", 0.2986, 0.1986, 0.2912], ["H", "2i", 0.1864, 0.1242, 0.4221], ["H", "2i", 0.443, 0.989, 0.7835], ["H", "2i", 0.4709, 0.8506, 0.6077], ["Mn", "1a", 0, 0, 0], ["C", "2i", -0.0048, 0.1729, 0.7689], ["C", "2i", 0.0383, 0.2824, 0.5754], ["C", "2i", 0.1953, 0.5746, 0.6929], ["C", "2i", 0.2822, 0.3938, 0.5367], ["C", "2i", 0.3033, 0.5526, 0.0574], ["C", "2i", 0.3061, 0.057, 0.7583], ["C", "2i", 0.3394, 0.4128, 0.0761], ["C", "2i", 0.3548, 0.5377, 0.5934], ["C", "2i", 0.3538, 0.1993, 0.3843], ["C", "2i", 0.4203, 0.7906, 0.9582], ["C", "2i", 0.4261, 0.3542, 0.4439], ["C", "2i", 0.4633, 0.6411, 0.9814], ["O", "2i", 0.1943, 0.8166, 0.9824], ["O", "2i", 0.3884, 0.1204, 0.0868]], "relaxed_in": "r²SCAN+rVV10", "starting_structure": "a measured one from the Crystallography Open Database"}, "ground_state": {"method": "r²SCAN+rVV10", "program": "dft", "energy_above_hull_meV_per_atom": 184, "magnetic_order": "antiferromagnetic"}, "notes_on_the_results": {"notes": ["They are fitted to E = −Σ J e·e over pairs of unit vectors, so a positive J favours parallel spins. There are 3 couplings, out to 11.5 Å, which take in those of longer bonds. Of the couplings, 1 is too small to tell from none, and taken as none. The fit misses the energies by 0.22 meV per spin, where those energies span 6.2 meV per spin. So large a misfit could hide weak couplings that matter, so the results are rough.", "All of one atom's couplings add up to: Mn +5.41 meV. In such a sum each counts as positive where it favours this order. In the model, parallel spins lie 5.8 meV per spin above this order, with the structure held.", "Cooled in UppASD, the model ends in a spiral or canted state, 0.39 meV per spin below this order. That gain is 12.6% of the cooled state's energy. In that state the Mn–Mn pairs at 9.30 Å that are parallel in this order have a mean cosine of −1.00. The gain is under twice what the fit misses its own energies by, so it doesn't show which state is really lower.", "In a classical Monte Carlo (UppASD) the cooled state orders at 5.5 K, against 24 K in mean field. Since that state isn't the collinear order that was calculated, neither of its temperatures is given as a value. In one direction its order has next to no stiffness, since its layers or chains are hardly coupled or since couplings cancel, and a lone layer or chain of such spins never quite orders. So the Monte Carlo's figure is only an estimate: the temperature at which the order spreads across the finite sample that was simulated, or across one of its layers. Whether and where the real crystal orders would depend on its anisotropy and on quantum fluctuations, which are left out.", "The remaining notes are on the crystal's structure and ground state.", "Its volume ends 6% smaller than in the measured structure from which it began."]}, "run_times": {"this_property": ["r²SCAN+rVV10 single point, 12 runs (118 atoms, spin-polarised): from 19 s to 35 s (both of those: 12 k-points) on 16 vCPUs (AMD EPYC), summing to 5.4 min.", "UppASD, classical Heisenberg Monte Carlo temperature scan with the model's ground state (2 spins and 4 couplings per cell, supercells of some thousands of spins): 1.7 min on 16 vCPUs (AMD EPYC).", "Together these used 1.9 vCPU-hours."]}}